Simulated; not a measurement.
{"formula": "La3RuBi", "space_group": "P6_3/mmc", "property": "Bader charges", "method": {"name": "r²SCAN+rVV10, with Bader's analysis of the density", "program": "our DFT code", "known_error": "In our tests on over 100 crystals, our DFT code's and VASP's mean charges of an element differed by 0.01 e in the median, and by about 0.3 e at most, in perchlorates, where our DFT code's match a calculation with all the electrons."}, "notes": ["A Bader charge is not an oxidation state: in a salt it's usually smaller, and in an alloy it also counts how the atoms share the space.", "Our own script averages the atoms' charges, and gives any maximum of the density on a bond between two like atoms of a non-metal or metalloid to those atoms.", "Electrons between the atoms, as in an electride, count as an atom's unless the density has a maximum there.", "The values leave out spin–orbit coupling."], "caution": "The crystal's structure or ground state is in some doubt; see the notes after the results.", "values": {"mean_charges_e": {"La": 1.05, "Ru": -1.47, "Bi": -1.68}, "mean_basin_volumes_Å3": {"La": 26.0, "Ru": 24.1, "Bi": 47.1}}, "structure": {"cell": {"a": 7.548, "c": 6.044}, "sites": [["La", "6h", 0.8221, 0.6442, 0.25], ["Ru", "2a", 0, 0, 0], ["Bi", "2c", "1/3", "2/3", 0.25]], "relaxed_in": "r²SCAN+rVV10", "starting_structure": "a calculated one from the Open Quantum Materials Database"}, "ground_state": {"method": "r²SCAN+rVV10", "program": "our DFT code", "energy_above_hull_meV_per_atom": 59, "magnetic_order": "none"}, "notes_on_the_results": {"notes": ["The remaining notes are on the crystal's structure and ground state.", "The crystal lies 59 meV per atom above another structure of this formula, one built by analogy with a form of La₃RuSb, in space group Pnma."]}, "run_times": {"this_property": ["Our DFT code, r²SCAN+rVV10 single point with Bader charges (10 atoms, 392 k-points): 27 s on 4 vCPUs (AMD EPYC)."]}}